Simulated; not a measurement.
{"formula": "C8H20N22O6", "space_group": "P-1", "property": "spin–orbit splittings at the band edges", "method": {"name": "r²SCAN with spin–orbit coupling", "program": "dft", "known_error": "In our tests on 11 semiconductors with no atom heavier than tellurium, r²SCAN's split-off energies were typically 5% under the measured ones (in Carrier and Wei, arXiv:cond-mat/0403409), while its gaps are usually too narrow, and its spin splittings have had only one test against measurement (Sakano et al., arXiv:1205.3005)."}, "notes": ["The bands, and so the gap, were made self-consistent with spin–orbit coupling, with no atom moved.", "The crystal has an inversion, which with time reversal keeps every level twofold, so no band's spins are split.", "Coordinates of k are in the reciprocal axes of the conventional cell.", "The remaining notes are on the crystal's structure and ground state.", "In a crystal of molecules, the gap in r²SCAN+rVV10 was typically 35 to 45% narrower than by G₀W₀ in our tests."], "values": {"r²SCAN_gap_without_the_coupling_eV": 3.07, "r²SCAN_gap_with_the_coupling_eV": 3.07, "valence_top_at": "zone-boundary point k = (0, 0, 0.5)", "conduction_bottom_at": "zone-boundary point k = (0.5, 0.5, 0)", "valence_spin_splitting_meV": 0, "valence_spin_splitting_coefficient_α_eV_Å": 0, "conduction_spin_splitting_meV": 0, "conduction_spin_splitting_coefficient_α_eV_Å": 0}, "structure": {"cell": {"a": 6.355, "b": 7.823, "c": 10.07, "alpha": 87.91, "beta": 77.72, "gamma": 84.05}, "sites": [["C", "2i", 0.0189, 0.159, 0.117], ["C", "2i", 0.025, 0.5817, 0.9699], ["C", "2i", 0.1676, 0.8008, 0.529], ["C", "2i", 0.2583, 0.4849, 0.4797], ["H", "2i", -0.0017, 0.7982, 0.5798], ["H", "2i", 0.0108, 0.9164, 0.1936], ["H", "2i", 0.19, 0.9149, 0.4648], ["H", "2i", 0.2594, 0.0067, 0.1767], ["H", "2i", 0.2685, 0.7975, 0.6038], ["H", "2i", 0.3238, 0.8568, 0.835], ["H", "2i", 0.3987, 0.3007, 0.9263], ["H", "2i", 0.3996, 0.3793, 0.0776], ["H", "2i", 0.4078, 0.1718, 0.3249], ["H", "2i", 0.4659, 0.0126, 0.6639], ["O", "2i", 0.1917, 0.2503, 0.7755], ["O", "2i", 0.3282, 0.1686, 0.5678], ["O", "2i", 0.471, 0.0663, 0.2741], ["N", "2i", 0.1064, 0.0122, 0.159], ["N", "2i", 0.1284, 0.2928, 0.0606], ["N", "2i", 0.1895, 0.7933, 0.8823], ["N", "2i", 0.211, 0.4473, 0.6151], ["N", "2i", 0.2184, 0.6322, 0.9359], ["N", "2i", 0.2351, 0.6529, 0.4428], ["N", "2i", 0.2452, 0.2859, 0.6512], ["N", "2i", 0.278, 0.6656, 0.3067], ["N", "2i", 0.3172, 0.3948, 0.365], ["N", "2i", 0.3263, 0.5111, 0.2623], ["N", "2i", 0.3532, 0.2821, 0.0287]], "relaxed_in": "r²SCAN+rVV10", "starting_structure": "a measured one from the Crystallography Open Database"}, "ground_state": {"method": "r²SCAN+rVV10", "program": "dft", "energy_above_hull_meV_per_atom": 346, "magnetic_order": "none"}, "notes_on_the_results": {"notes": ["Without the coupling, neither edge is a threefold level that lies clear of the other bands, so no split-off energy is given."]}, "run_times": {"this_property": ["r²SCAN single point, 2 runs (56 atoms): 11 s (24 k-points) and 20 s (90 k-points) on 16 vCPUs.", "r²SCAN single point with band energies, 3 runs (56 atoms, 24 k-points): from 16 s (bands at 15 k-points) to 21 s (bands at 82 k-points) on 16 vCPUs, summing to 56 s.", "r²SCAN+SOC single point with band energies (56 atoms, 24 k-points, with a search for the band edges over many further k-points): 23 s on 16 vCPUs (AMD EPYC).", "Together these used 29 vCPU-minutes."]}}